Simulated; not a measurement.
{"formula": "La2MgZn", "space_group": "P4/mmm", "property": "plasma frequency and Fermi velocity", "method": {"name": "r²SCAN", "program": "The DFT code and BoltzTraP2 26.3.1", "known_error": "In our tests on 28 metals, its plasma frequencies missed the measured ones by 13% in the median and were mostly too high, most of all in the magnets Fe and FeSn, at 1.7 and 2.6 times the measured."}, "notes": ["BoltzTraP2 interpolated the bands from 405 irreducible k-points. The sums over the Fermi surface are at 300 K, without spin–orbit coupling. The plasma frequency is Drude's, unscreened. All electrons are taken to have one mean free path λ, which isn't calculated. Correlations that make electrons heavier are left out."], "values": {"plasma_frequency_eV": 3.47, "rms_fermi_velocity_1e5_m_per_s": 4.04, "resistivity_times_mean_free_path_1e-16_ohm_m2": 18.1, "lowest_plasma_frequency_eV": 3.21, "highest_plasma_frequency_eV": 3.93, "resistivity_times_mean_free_path_along_best_axis_1e-16_ohm_m2": 14.0, "resistivity_times_mean_free_path_along_worst_axis_1e-16_ohm_m2": 21.2}, "structure": {"cell": {"a": 3.834, "c": 7.85}, "sites": [["La", "2g", 0, 0, 0.2774], ["Mg", "1c", 0.5, 0.5, 0], ["Zn", "1d", 0.5, 0.5, 0.5]], "relaxed_in": "r²SCAN", "starting_structure": "a calculated one from the Alexandria database"}, "ground_state": {"method": "r²SCAN", "program": "dft", "energy_above_hull_meV_per_atom": 0, "magnetic_order": "none"}, "notes_on_the_results": {"notes": ["The plasma frequency is 3.21 eV in the ab plane and 3.93 along c, with a root mean square of 3.47. On their own k-mesh, these sums have 0.81 states per eV and atom at the Fermi level.", "The resistivity times λ is 21.2 × 10⁻¹⁶ Ω m² in the ab plane and 14.0 along c, with a harmonic mean of 18.1."]}, "run_times": {"this_property": ["r²SCAN single point with band energies, 5 runs (4 atoms, 384 k-points): from 9 s (bands at 175 k-points) to 14 s (bands at 320 k-points) on 4 vCPUs (AMD EPYC), summing to 55 s.", "BoltzTraP2, band interpolation and Boltzmann transport, 3 runs (4 atoms): from 4 s (5 bands, 72 irreducible k-points) to 5 s (6 bands, 405 irreducible k-points) on 4 vCPUs (AMD EPYC), summing to 14 s.", "Together these used 4.6 vCPU-minutes."]}}